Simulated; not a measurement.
{"material": "Tl on Ga₂AsP(110)", "family": "semiconductors under one contact", "design": {"semiconductor": "Ga2AsP", "face": "(110)", "contact": "Tl"}, "name": "Tl on Ga₂AsP(110)", "semiconductor": "Ga2AsP", "semiconductor_face": "(110)", "contact": "Tl", "contact_structure": "hcp", "contact_space_group": "P6_3/mmc", "spin": "none, so any magnetic order is left out", "terminating_element": null, "segregated_element": null, "method": "Periodic cells of alternating semiconductor and contact, each with two interfaces and its own orientation of the contact, which takes the strain. The learned potential PET-MAD chose each cell's endings and arrangement. Our DFT code then relaxed all but the semiconductor's middle in r²SCAN (with that build's own PAW datasets, at 480 eV). That build's own runs of the bulk crystals set its energies and levels against tables of the crystals' lattices, energies of formation and HSE06 band edges. Those tables and the comparison with measurements were made beforehand, with older builds of our DFT code. A barrier joins r²SCAN's Fermi level to the bulk's HSE06 band edges through the electrostatic potential in that middle, with spin–orbit coupling in the valence edge. It and the interface energy are means of the cell's two interfaces. The interface energy is against the bulk semiconductor and the strained contact, whose strain energy is the learned potential's, at the chemical potentials given, which are in the middle of any range that is left free, and against the pure element for any added atoms. That with no reservoir has each cell at the potentials that favour it least, of those that the two crystals allow with the difference between the two mixed elements held as given. A relaxation has settled once its forces are under 0.12 eV/Å and the next step promises under 0.03 eV, or once they are under 0.35 eV/Å and two steps have gained under 0.03 eV.", "check_against_measurements": {"summary": "The calculated electron barriers were compared with 84 published values, for cleanly laid metals and a few silicides on 16 semiconductors, and their difference between two semiconductors under one contact was 0.42 eV off (root mean square), or 0.38 eV without two partly finished cases. Diamond, SiC, GaN and ZnO were then set aside, as their barriers had been 0.6 to 1.2 eV off in separate checks of changing the contact, and on the other eleven it was 0.30 eV off, against 0.58 eV for predicting none, with barriers that were 0.16 eV too low on average, and nearly 0.4 eV on ZnS, ZnTe and CdTe. The difference between two contacts on one III–V crystal was worse than predicting none, and so was that between two nitrides or other such compounds on Si or Ge. On Ge, counting a later comparison, six of the seven contacts that were calculated under 0.35 eV measure 0.49 to 0.60. The ordered alloys, InAs, GaSb, AlSb, AlP, BP, BAs, BeTe, CdSe, the polar faces of CdS, compound contacts on any of these but Si and Ge, hole barriers, interface energies and the effect of changing the face are unchecked.", "properties": {"electron barrier": {"bar": "missed, with an error in a change of 0.42 eV, against a bar of 0.40 and 1.50 for predicting no change, once two partly finished cases are counted", "least_change_taken_as_resolved": "0.45 eV"}}, "failed": {"a barrier's change between two contacts on one III–V crystal": "an error in a change of 0.22 eV, against a bar of 0.40 and 0.17 for predicting no change", "a barrier's change between two nitrides or other such compounds on Si or Ge": "an error in a change of 0.36 eV, against a bar of 0.40 and 0.26 for predicting no change"}}, "notes": ["arsenic's chemical potential is against its layers as r²SCAN relaxed them, which lie much further apart than in grey arsenic", "every interface is clean and at 0 K; the search lets the outer 3 to 4 Å of each crystal mix, which for a reactive metal can take up most or all of the contact, as that may be only 11 Å thick", "the search is short and can miss the lowest arrangement, and the barriers have no image lowering or band bending", "the k-mesh is shifted to leave out the zone's centre, so states at a band's very edge aren't sampled; a negative barrier means that the Fermi level lies in the band, and its size is rough", "VASP supplied the band edges' small steps from the k-mesh to the true extrema, and the spin–orbit shift", "the two mixed elements' chemical potentials differ as the energies of formation of GaAs and GaP do, or as nearly as the contact allows", "Ga₂AsP is an ordered crystal, which stands for the alloy with equal parts"], "caution": "Some of these results are doubtful; see the notes after them.", "electron_barrier_eV": 1.21, "hole_barrier_eV": 0.6, "hse06_band_gap_eV": 1.81, "interface_energy_J_per_m2": 0.7, "interface_energy_with_no_reservoir_J_per_m2": 0.75, "values_are": "means over the cells", "cells_without_a_result": 0, "barrier_standard_error_eV": 0.08, "barrier_standard_error_is": "from the 0.14 eV by which such a contact's cells usually scatter", "chemical_potentials_against_the_elements_eV": {"Ga": -0.44, "As": -0.44, "P": -0.59, "Tl": 0.0}, "cells": [{"contact_face": "(10-11)", "contact_strains_percent": [3.8, -6.3], "area_angstrom2": 43.7, "formula": "As14Ga26P12Tl16", "electron_barrier_eV": 1.23, "hole_barrier_eV": 0.58, "interface_energy_J_per_m2": 0.74, "k_mesh": [4, 4, 1], "largest_force_eV_per_angstrom": 0.066, "relaxation_settled": true, "thickest_mixed_layer_angstrom": 0.0, "contact_atoms": 16, "contact_atoms_over_3.6_angstrom_from_the_semiconductors": 12, "structure_from_the_learned_potential": {"lattice_angstrom": [[3.93, 5.561, 0.0], [-3.93, 5.561, 0.0], [-0.015, 5.555, 37.435]], "species": ["Tl", "Tl", "Tl", "Tl", "Tl", "Tl", "As", "As", "Ga", "Ga", "P", "P", "Ga", "Ga", "Ga", "Ga", "As", "As", "Ga", "P", "Ga", "P", "As", "Ga", "As", "Ga", "Ga", "P", "Ga", "P", "As", "Ga", "As", "Ga", "Ga", "P", "Ga", "P", "As", "Ga", "As", "Ga", "Ga", "P", "Ga", "P", "As", "As", "Ga", "Ga", "Ga", "Ga", "P", "P", "Ga", "Ga", "As", "As", "Tl", "Tl", "Tl", "Tl", "Tl", "Tl", "Tl", "Tl", "Tl", "Tl"], "cartesian_positions_angstrom": [[0.019, 1.353, -16.181], [0.03, 6.949, -16.168], [1.973, 4.057, -15.818], [-1.927, 4.061, -15.794], [1.994, 6.4, -13.57], [-1.94, 6.408, -13.572], [0.01, 4.296, -12.039], [0.01, 9.857, -12.038], [1.975, 8.442, -11.617], [-1.956, 8.444, -11.615], [1.974, 6.952, -9.783], [-1.956, 6.952, -9.783], [0.008, 5.581, -9.909], [0.009, 11.142, -9.908], [1.971, 8.299, -7.822], [-1.959, 8.299, -7.822], [0.006, 4.176, -7.894], [0.006, 9.737, -7.894], [0.002, 0.04, -5.908], [-1.963, 6.942, -5.882], [0.003, 5.601, -5.908], [1.968, 6.942, -5.882], [-0.0, 9.732, -3.931], [-1.965, 8.293, -3.931], [-0.0, 4.171, -3.931], [1.965, 8.293, -3.931], [-0.0, 0.049, -1.965], [-1.965, 6.951, -1.965], [-0.0, 5.61, -1.965], [1.965, 6.951, -1.965], [-0.0, 9.732, 0.0], [-1.965, 8.293, 0.0], [-0.0, 4.171, 0.0], [1.965, 8.293, 0.0], [-0.0, 0.049, 1.965], [-1.965, 6.951, 1.965], [-0.0, 5.61, 1.965], [1.965, 6.951, 1.965], [-0.0, 9.732, 3.931], [-1.965, 8.293, 3.931], [-0.0, 4.171, 3.931], [1.965, 8.293, 3.931], [-0.004, 0.037, 5.911], [-1.969, 6.938, 5.879], [-0.004, 5.598, 5.91], [1.961, 6.939, 5.879], [-0.005, 4.171, 7.894], [-0.005, 9.732, 7.895], [1.961, 8.294, 7.818], [-1.97, 8.294, 7.818], [-0.01, 5.574, 9.91], [-0.01, 11.136, 9.911], [1.955, 6.944, 9.778], [-1.975, 6.944, 9.778], [-1.975, 8.44, 11.605], [1.956, 8.442, 11.604], [-0.01, 4.29, 12.04], [-0.01, 9.851, 12.042], [-1.95, 6.414, 13.569], [1.978, 6.422, 13.572], [1.997, 4.084, 15.807], [-1.976, 4.078, 15.828], [0.018, 1.418, 16.159], [0.007, 6.933, 16.173], [1.987, 6.473, 18.713], [0.043, 3.779, 18.726], [-0.03, 9.32, 18.725], [-1.971, 6.4, 18.711]]}, "structure_relaxed_in_r2scan": {"lattice_angstrom": [[3.93, 5.561, 0.0], [-3.93, 5.561, 0.0], [-0.008, 5.751, 37.073]], "species": ["Tl", "Tl", "Tl", "Tl", "Tl", "Tl", "As", "As", "Ga", "Ga", "P", "P", "Ga", "Ga", "Ga", "Ga", "As", "As", "Ga", "P", "Ga", "P", "As", "Ga", "As", "Ga", "Ga", "P", "Ga", "P", "As", "Ga", "As", "Ga", "Ga", "P", "Ga", "P", "As", "Ga", "As", "Ga", "Ga", "P", "Ga", "P", "As", "As", "Ga", "Ga", "Ga", "Ga", "P", "P", "Ga", "Ga", "As", "As", "Tl", "Tl", "Tl", "Tl", "Tl", "Tl", "Tl", "Tl", "Tl", "Tl"], "cartesian_positions_angstrom": [[0.006, 1.302, -16.176], [0.031, 6.938, -16.169], [1.946, 3.995, -15.769], [-1.909, 4.021, -15.706], [1.976, 6.28, -13.549], [-1.946, 6.298, -13.519], [0.006, 4.32, -12.017], [0.012, 9.88, -12.02], [1.974, 8.416, -11.684], [-1.956, 8.445, -11.652], [1.972, 6.972, -9.778], [-1.959, 6.969, -9.775], [0.008, 5.612, -9.894], [0.004, 11.172, -9.895], [1.97, 8.308, -7.829], [-1.961, 8.31, -7.827], [0.004, 4.19, -7.894], [0.005, 9.751, -7.895], [0.002, 0.045, -5.907], [-1.963, 6.955, -5.885], [0.003, 5.606, -5.907], [1.968, 6.956, -5.885], [0.0, 9.732, -3.931], [-1.965, 8.293, -3.931], [0.0, 4.171, -3.931], [1.965, 8.293, -3.931], [0.0, 0.049, -1.965], [-1.965, 6.951, -1.965], [0.0, 5.61, -1.965], [1.965, 6.951, -1.965], [0.0, 9.732, 0.0], [-1.965, 8.293, 0.0], [0.0, 4.171, 0.0], [1.965, 8.293, 0.0], [0.0, 0.049, 1.965], [-1.965, 6.951, 1.965], [0.0, 5.61, 1.965], [1.965, 6.951, 1.965], [0.0, 9.732, 3.931], [-1.965, 8.293, 3.931], [0.0, 4.171, 3.931], [1.965, 8.293, 3.931], [-0.001, 0.047, 5.908], [-1.966, 6.959, 5.888], [-0.002, 5.608, 5.908], [1.964, 6.958, 5.888], [-0.002, 4.196, 7.9], [-0.002, 9.758, 7.9], [1.963, 8.315, 7.831], [-1.967, 8.314, 7.834], [-0.004, 5.619, 9.902], [-0.0, 11.182, 9.901], [1.963, 6.979, 9.783], [-1.967, 6.98, 9.786], [-1.966, 8.428, 11.693], [1.964, 8.458, 11.663], [0.002, 4.334, 12.031], [-0.004, 9.896, 12.028], [-1.964, 6.297, 13.571], [1.973, 6.316, 13.536], [2.01, 4.111, 15.768], [-1.994, 4.092, 15.849], [0.019, 1.481, 16.206], [-0.002, 6.97, 16.214], [1.999, 6.204, 18.569], [0.115, 3.642, 18.548], [-0.113, 9.142, 18.55], [-1.99, 6.05, 18.57]]}}, {"contact_face": "(0001)", "contact_strains_percent": [5.2, -4.0], "area_angstrom2": 109.3, "formula": "As36Ga64P30Tl55", "electron_barrier_eV": 1.25, "hole_barrier_eV": 0.56, "interface_energy_J_per_m2": 0.68, "k_mesh": [4, 2, 1], "largest_force_eV_per_angstrom": 0.049, "relaxation_settled": true, "thickest_mixed_layer_angstrom": 0.6, "contact_atoms": 55, "contact_atoms_over_3.6_angstrom_from_the_semiconductors": 36, "structure_from_the_learned_potential": {"lattice_angstrom": [[-7.861, 5.561, 0.0], [-3.93, -11.122, 0.0], [2.568, -3.517, 41.581]], "species": ["Tl", "Tl", "Tl", "Tl", "Tl", "Tl", "Tl", "Tl", "Tl", "Tl", "Tl", "Tl", "Tl", "Tl", "Tl", "As", "As", "As", "As", "As", "Ga", "Ga", "Ga", "Ga", "P", "Ga", "Ga", "P", "P", "Ga", "P", "Ga", "P", "Ga", "Ga", "Ga", "Ga", "Ga", "Ga", "As", "As", "As", "As", "As", "Ga", "P", "Ga", "P", "Ga", "P", "Ga", "P", "Ga", "P", "As", "Ga", "As", "Ga", "As", "Ga", "As", "Ga", "As", "Ga", "Ga", "P", "Ga", "P", "Ga", "P", "Ga", "P", "Ga", "P", "As", "Ga", "As", "Ga", "As", "Ga", "As", "Ga", "As", "Ga", "Ga", "P", "Ga", "P", "Ga", "P", "Ga", "P", "Ga", "P", "As", "Ga", "As", "Ga", "As", "Ga", "As", "Ga", "As", "Ga", "Ga", "P", "Ga", "P", "Ga", "P", "Ga", "P", "Ga", "P", "As", "As", "As", "As", "As", "Ga", "Ga", "Ga", "Ga", "Ga", "Ga", "Ga", "Ga", "Ga", "Ga", "P", "P", "P", "P", "P", "Ga", "Ga", "Ga", "Ga", "Ga", "As", "As", "As", "As", "As", "Tl", "Tl", "Tl", "Tl", "Tl", "As", "Tl", "Tl", "Tl", "Tl", "Tl", "Tl", "Tl", "Tl", "Tl", "Tl", "Tl", "Tl", "Tl", "Tl", "Tl", "Tl", "Tl", "Tl", "Tl", "Tl", "Tl", "Tl", "Tl", "Tl", "Tl", "Tl", "Tl", "Tl", "Tl", "Tl", "Tl", "Tl", "Tl", "Tl", "Tl"], "cartesian_positions_angstrom": [[-4.23, -0.124, -15.996], [-10.756, -4.338, -16.889], [-8.051, 1.198, -16.213], [-10.577, -1.567, -15.178], [-8.656, 4.299, -15.425], [-5.908, -8.577, -16.267], [-7.12, -1.996, -15.339], [-3.771, -3.356, -15.669], [-5.948, -5.778, -14.267], [-9.129, -7.518, -15.634], [-6.016, 0.892, -13.598], [-9.682, -4.789, -13.742], [-9.684, 0.872, -13.352], [-2.144, 0.862, -13.453], [-5.859, -3.112, -12.425], [-7.861, -6.869, -11.982], [-7.97, -1.141, -12.088], [-3.944, -6.86, -11.986], [-3.831, -1.115, -12.093], [-7.803, 4.303, -12.02], [-1.958, -2.555, -11.536], [-5.892, -8.23, -11.52], [-5.887, 2.87, -11.554], [-9.822, -2.704, -11.676], [-5.892, -4.152, -9.856], [-7.882, 0.036, -9.912], [-7.811, -5.522, -9.874], [-1.951, 1.381, -9.735], [-9.793, -4.168, -9.813], [-3.921, 0.016, -9.904], [-1.981, -4.138, -9.777], [-3.966, -5.507, -9.871], [-5.894, 1.369, -9.759], [-7.828, 5.602, -9.895], [-5.895, -2.85, -7.889], [-1.968, -2.81, -7.811], [-5.892, 2.735, -7.808], [-9.816, -2.825, -7.842], [-5.883, -8.372, -7.796], [-7.861, -6.952, -7.882], [-7.854, -1.387, -7.914], [-3.914, -6.947, -7.885], [-3.938, -1.392, -7.898], [-7.853, 4.179, -7.89], [-7.853, -5.518, -5.906], [-5.898, 1.374, -5.874], [-7.863, 0.03, -5.918], [-9.82, -4.174, -5.891], [-3.934, -5.516, -5.908], [-1.963, 1.375, -5.873], [-3.932, 0.033, -5.914], [-5.895, -4.166, -5.9], [-3.921, -11.08, -5.906], [-1.963, -4.179, -5.88], [-7.861, -6.951, -3.931], [-5.896, 2.732, -3.931], [-7.861, -1.39, -3.931], [-9.826, -2.83, -3.931], [-3.93, -6.951, -3.931], [-5.896, -8.391, -3.931], [-3.93, -1.39, -3.931], [-5.896, -2.83, -3.931], [-7.861, 4.171, -3.931], [-1.965, -2.83, -3.931], [-7.861, -5.512, -1.965], [-5.896, 1.39, -1.965], [-7.861, 0.049, -1.965], [-9.826, -4.171, -1.965], [-3.93, -5.512, -1.965], [-1.965, 1.39, -1.965], [-3.93, 0.049, -1.965], [-5.896, -4.171, -1.965], [-3.93, -11.073, -1.965], [-1.965, -4.171, -1.965], [-7.861, -6.951, 0.0], [-5.896, 2.732, 0.0], [-7.861, -1.39, 0.0], [-9.826, -2.83, 0.0], [-3.93, -6.951, 0.0], [-5.896, -8.391, 0.0], [-3.93, -1.39, 0.0], [-5.896, -2.83, 0.0], [-7.861, 4.171, 0.0], [-1.965, -2.83, 0.0], [-7.861, -5.512, 1.965], [-5.896, 1.39, 1.965], [-7.861, 0.049, 1.965], [-9.826, -4.171, 1.965], [-3.93, -5.512, 1.965], [-1.965, 1.39, 1.965], [-3.93, 0.049, 1.965], [-5.896, -4.171, 1.965], [-3.93, -11.073, 1.965], [-1.965, -4.171, 1.965], [-7.861, -6.951, 3.931], [-5.896, 2.732, 3.931], [-7.861, -1.39, 3.931], [-9.826, -2.83, 3.931], [-3.93, -6.951, 3.931], [-5.896, -8.391, 3.931], [-3.93, -1.39, 3.931], [-5.896, -2.83, 3.931], [-7.861, 4.171, 3.931], [-1.965, -2.83, 3.931], [-7.866, -5.524, 5.902], [-5.902, 1.389, 5.906], [-7.86, 0.041, 5.903], [-9.829, -4.183, 5.881], [-3.937, -5.524, 5.906], [-1.969, 1.372, 5.876], [-3.941, 0.039, 5.907], [-5.899, -4.18, 5.886], [-3.932, -11.091, 5.908], [-1.972, -4.182, 5.882], [-7.853, -1.397, 7.876], [-7.875, -6.956, 7.877], [-3.935, -6.96, 7.883], [-7.873, 4.165, 7.894], [-3.936, -1.384, 7.894], [-1.975, -2.834, 7.829], [-5.908, -8.389, 7.81], [-5.889, -2.833, 7.838], [-9.827, -2.826, 7.823], [-5.907, 2.722, 7.884], [-7.838, 0.004, 9.877], [-7.873, -5.528, 9.853], [-7.88, 5.592, 9.882], [-3.949, -5.561, 9.892], [-3.966, 0.04, 9.895], [-5.897, -4.199, 9.778], [-1.963, -4.219, 9.781], [-9.846, -4.187, 9.767], [-1.988, 1.39, 9.778], [-5.915, 1.414, 9.892], [-1.921, -2.635, 11.498], [-5.953, -8.136, 11.492], [-9.855, -2.742, 11.613], [-5.875, -2.908, 11.752], [-5.934, 2.851, 11.82], [-7.851, -1.384, 11.921], [-7.902, -6.778, 11.955], [-3.935, -1.349, 11.952], [-7.879, 4.351, 12.0], [-3.952, -6.864, 12.016], [-8.747, 0.958, 13.548], [-7.665, -4.353, 13.758], [-3.186, -9.862, 13.815], [-3.064, 1.251, 13.585], [-4.318, -4.428, 13.948], [-5.943, 1.747, 14.089], [-5.796, -1.156, 14.62], [-5.814, -7.144, 15.314], [-2.052, -1.707, 14.743], [-5.518, 4.398, 15.49], [-9.344, -1.683, 15.345], [-4.222, 1.369, 16.828], [-6.392, -4.221, 17.16], [-4.8, -10.359, 16.508], [-3.014, -4.992, 17.07], [-7.794, 2.106, 16.84], [-9.659, -3.676, 17.827], [-7.049, -0.968, 17.738], [-3.718, -1.89, 17.636], [-4.748, -7.656, 18.353], [-8.029, -6.918, 18.564], [-11.334, -6.351, 19.051], [-6.559, -7.763, 21.466], [-3.41, -8.963, 21.002], [-6.053, 1.545, 19.942], [-6.588, -10.625, 19.799], [-9.224, -0.806, 20.041], [-5.369, -1.773, 20.438], [-1.716, -3.052, 20.116], [-7.902, -4.086, 20.547], [-4.608, -4.994, 20.219], [-5.084, -11.442, 22.616], [-9.691, -6.702, 21.938], [-4.927, -8.416, 24.37], [-7.748, 1.849, 22.904], [-4.477, 0.546, 22.915], [-2.905, -6.04, 22.988], [-7.404, -1.419, 22.908], [-3.452, -2.735, 22.933], [-9.553, -3.859, 23.736], [-6.267, -4.972, 23.286]]}, "structure_relaxed_in_r2scan": {"lattice_angstrom": [[-7.861, 5.561, 0.0], [-3.93, -11.122, 0.0], [2.622, -3.397, 41.643]], "species": ["Tl", "Tl", "Tl", "Tl", "Tl", "Tl", "Tl", "Tl", "Tl", "Tl", "Tl", "Tl", "Tl", "Tl", "Tl", "As", "As", "As", "As", "As", "Ga", "Ga", "Ga", "Ga", "P", "Ga", "Ga", "P", "P", "Ga", "P", "Ga", "P", "Ga", "Ga", "Ga", "Ga", "Ga", "Ga", "As", "As", "As", "As", "As", "Ga", "P", "Ga", "P", "Ga", "P", "Ga", "P", "Ga", "P", "As", "Ga", "As", "Ga", "As", "Ga", "As", "Ga", "As", "Ga", "Ga", "P", "Ga", "P", "Ga", "P", "Ga", "P", "Ga", "P", "As", "Ga", "As", "Ga", "As", "Ga", "As", "Ga", "As", "Ga", "Ga", "P", "Ga", "P", "Ga", "P", "Ga", "P", "Ga", "P", "As", "Ga", "As", "Ga", "As", "Ga", "As", "Ga", "As", "Ga", "Ga", "P", "Ga", "P", "Ga", "P", "Ga", "P", "Ga", "P", "As", "As", "As", "As", "As", "Ga", "Ga", "Ga", "Ga", "Ga", "Ga", "Ga", "Ga", "Ga", "Ga", "P", "P", "P", "P", "P", "Ga", "Ga", "Ga", "Ga", "Ga", "As", "As", "As", "As", "As", "Tl", "Tl", "Tl", "Tl", "Tl", "As", "Tl", "Tl", "Tl", "Tl", "Tl", "Tl", "Tl", "Tl", "Tl", "Tl", "Tl", "Tl", "Tl", "Tl", "Tl", "Tl", "Tl", "Tl", "Tl", "Tl", "Tl", "Tl", "Tl", "Tl", "Tl", "Tl", "Tl", "Tl", "Tl", "Tl", "Tl", "Tl", "Tl", "Tl", "Tl"], "cartesian_positions_angstrom": [[-4.187, -0.063, -15.91], [-10.83, -4.357, -16.905], [-8.054, 1.211, -16.2], [-10.52, -1.594, -15.155], [-8.657, 4.292, -15.409], [-5.874, -8.591, -16.282], [-7.08, -1.992, -15.36], [-3.758, -3.323, -15.784], [-5.921, -5.774, -14.249], [-9.176, -7.532, -15.66], [-6.035, 0.877, -13.581], [-9.648, -4.82, -13.758], [-9.749, 0.885, -13.36], [-2.124, 0.836, -13.408], [-5.872, -3.078, -12.415], [-7.859, -6.866, -11.973], [-8.001, -1.105, -12.094], [-3.942, -6.867, -11.971], [-3.832, -1.108, -12.062], [-7.815, 4.303, -12.004], [-1.962, -2.556, -11.517], [-5.893, -8.225, -11.497], [-5.891, 2.878, -11.56], [-9.818, -2.729, -11.712], [-5.894, -4.154, -9.856], [-7.886, 0.046, -9.917], [-7.819, -5.521, -9.875], [-1.951, 1.378, -9.716], [-9.791, -4.162, -9.813], [-3.927, 0.032, -9.898], [-1.986, -4.14, -9.76], [-3.964, -5.503, -9.87], [-5.9, 1.381, -9.758], [-7.826, 5.61, -9.885], [-5.896, -2.846, -7.89], [-1.971, -2.809, -7.806], [-5.895, 2.734, -7.813], [-9.815, -2.828, -7.846], [-5.884, -8.373, -7.793], [-7.86, -6.95, -7.88], [-7.857, -1.385, -7.917], [-3.915, -6.945, -7.885], [-3.942, -1.385, -7.895], [-7.854, 4.181, -7.886], [-7.853, -5.514, -5.906], [-5.899, 1.379, -5.874], [-7.86, 0.032, -5.92], [-9.819, -4.172, -5.887], [-3.933, -5.511, -5.907], [-1.964, 1.378, -5.868], [-3.935, 0.039, -5.912], [-5.896, -4.164, -5.9], [-3.921, -11.076, -5.906], [-1.962, -4.178, -5.875], [-7.861, -6.951, -3.931], [-5.896, 2.732, -3.931], [-7.861, -1.39, -3.931], [-9.826, -2.83, -3.931], [-3.93, -6.951, -3.931], [-5.896, -8.391, -3.931], [-3.93, -1.39, -3.931], [-5.896, -2.83, -3.931], [-7.861, 4.171, -3.931], [-1.965, -2.83, -3.931], [-7.861, -5.512, -1.965], [-5.896, 1.39, -1.965], [-7.861, 0.049, -1.965], [-9.826, -4.171, -1.965], [-3.93, -5.512, -1.965], [-1.965, 1.39, -1.965], [-3.93, 0.049, -1.965], [-5.896, -4.171, -1.965], [-3.93, -11.073, -1.965], [-1.965, -4.171, -1.965], [-7.861, -6.951, 0.0], [-5.896, 2.732, 0.0], [-7.861, -1.39, 0.0], [-9.826, -2.83, 0.0], [-3.93, -6.951, 0.0], [-5.896, -8.391, 0.0], [-3.93, -1.39, 0.0], [-5.896, -2.83, 0.0], [-7.861, 4.171, 0.0], [-1.965, -2.83, 0.0], [-7.861, -5.512, 1.965], [-5.896, 1.39, 1.965], [-7.861, 0.049, 1.965], [-9.826, -4.171, 1.965], [-3.93, -5.512, 1.965], [-1.965, 1.39, 1.965], [-3.93, 0.049, 1.965], [-5.896, -4.171, 1.965], [-3.93, -11.073, 1.965], [-1.965, -4.171, 1.965], [-7.861, -6.951, 3.931], [-5.896, 2.732, 3.931], [-7.861, -1.39, 3.931], [-9.826, -2.83, 3.931], [-3.93, -6.951, 3.931], [-5.896, -8.391, 3.931], [-3.93, -1.39, 3.931], [-5.896, -2.83, 3.931], [-7.861, 4.171, 3.931], [-1.965, -2.83, 3.931], [-7.865, -5.516, 5.898], [-5.898, 1.395, 5.907], [-7.857, 0.046, 5.905], [-9.828, -4.174, 5.882], [-3.934, -5.515, 5.902], [-1.965, 1.379, 5.877], [-3.937, 0.045, 5.906], [-5.898, -4.175, 5.881], [-3.928, -11.084, 5.906], [-1.968, -4.176, 5.884], [-7.853, -1.385, 7.88], [-7.872, -6.95, 7.867], [-3.931, -6.946, 7.88], [-7.867, 4.172, 7.887], [-3.932, -1.375, 7.894], [-1.971, -2.828, 7.836], [-5.902, -8.38, 7.812], [-5.889, -2.825, 7.832], [-9.827, -2.816, 7.827], [-5.903, 2.724, 7.888], [-7.83, 0.016, 9.887], [-7.863, -5.51, 9.836], [-7.867, 5.608, 9.868], [-3.94, -5.544, 9.888], [-3.951, 0.057, 9.889], [-5.89, -4.185, 9.764], [-1.953, -4.207, 9.783], [-9.836, -4.168, 9.768], [-1.972, 1.404, 9.773], [-5.901, 1.427, 9.894], [-1.909, -2.659, 11.544], [-5.923, -8.132, 11.512], [-9.838, -2.747, 11.651], [-5.882, -2.917, 11.76], [-5.908, 2.868, 11.832], [-7.839, -1.372, 11.931], [-7.879, -6.765, 11.927], [-3.93, -1.35, 11.93], [-7.864, 4.355, 11.97], [-3.925, -6.836, 12.008], [-8.711, 0.948, 13.587], [-7.654, -4.453, 13.762], [-3.238, -9.928, 13.758], [-3.02, 1.169, 13.525], [-4.321, -4.458, 13.944], [-5.912, 1.754, 14.079], [-5.776, -1.159, 14.595], [-5.788, -7.196, 15.317], [-2.093, -1.782, 14.772], [-5.56, 4.402, 15.6], [-9.411, -1.728, 15.26], [-4.239, 1.329, 16.794], [-6.387, -4.25, 17.189], [-4.844, -10.452, 16.438], [-2.987, -5.089, 17.105], [-7.809, 2.125, 16.828], [-9.703, -3.678, 17.776], [-7.121, -0.999, 17.641], [-3.7, -1.948, 17.659], [-4.746, -7.747, 18.34], [-7.994, -6.925, 18.562], [-11.34, -6.319, 19.008], [-6.502, -7.75, 21.52], [-3.382, -8.967, 21.042], [-6.058, 1.542, 19.914], [-6.558, -10.617, 19.796], [-9.253, -0.815, 20.024], [-5.409, -1.73, 20.391], [-1.689, -3.077, 20.109], [-7.929, -4.084, 20.52], [-4.666, -5.014, 20.192], [-5.109, -11.374, 22.71], [-9.689, -6.672, 21.872], [-4.949, -8.345, 24.479], [-7.744, 1.886, 22.932], [-4.438, 0.617, 22.936], [-2.958, -6.036, 23.022], [-7.369, -1.395, 22.942], [-3.466, -2.752, 22.932], [-9.585, -3.831, 23.843], [-6.329, -4.927, 23.352]]}}, {"contact_face": "(0001)", "contact_strains_percent": [5.3, -4.0], "area_angstrom2": 109.3, "formula": "As37Ga65P30Tl60", "electron_barrier_eV": 1.16, "hole_barrier_eV": 0.65, "interface_energy_J_per_m2": 0.68, "k_mesh": [4, 2, 1], "largest_force_eV_per_angstrom": 0.051, "relaxation_settled": true, "thickest_mixed_layer_angstrom": 0.4, "contact_atoms": 60, "contact_atoms_over_3.6_angstrom_from_the_semiconductors": 39, "structure_from_the_learned_potential": {"lattice_angstrom": [[3.93, 5.561, 0.0], [-11.791, 11.122, 0.0], [4.273, -1.459, 43.213]], "species": ["Tl", "Tl", "Tl", "Tl", "Tl", "Tl", "Tl", "Tl", "Tl", "Tl", "Tl", "Tl", "Tl", "Tl", "Tl", "As", "Tl", "Tl", "Tl", "Tl", "Tl", "As", "As", "As", "As", "As", "Ga", "Ga", "Ga", "Ga", "Ga", "P", "P", "P", "P", "Ga", "P", "Ga", "Ga", "Ga", "Ga", "Ga", "Ga", "Ga", "Ga", "Ga", "As", "As", "As", "As", "As", "Ga", "P", "Ga", "P", "Ga", "P", "Ga", "P", "Ga", "P", "As", "Ga", "As", "Ga", "As", "Ga", "As", "Ga", "As", "Ga", "Ga", "P", "Ga", "P", "Ga", "P", "Ga", "P", "Ga", "P", "As", "Ga", "As", "Ga", "As", "Ga", "As", "Ga", "As", "Ga", "Ga", "P", "Ga", "P", "Ga", "P", "Ga", "P", "Ga", "P", "As", "Ga", "As", "Ga", "As", "Ga", "As", "Ga", "As", "Ga", "Ga", "P", "Ga", "P", "Ga", "P", "Ga", "P", "Ga", "P", "As", "As", "As", "As", "As", "Ga", "Ga", "Ga", "Ga", "Ga", "Ga", "Ga", "Ga", "Ga", "Ga", "P", "P", "P", "P", "P", "Ga", "Ga", "Ga", "Ga", "Ga", "As", "As", "As", "As", "As", "Tl", "Tl", "Tl", "Tl", "As", "Tl", "Tl", "Tl", "Tl", "Tl", "Tl", "Tl", "Tl", "Tl", "Tl", "Tl", "Tl", "Tl", "Tl", "Tl", "Tl", "Tl", "Tl", "Tl", "Tl", "Tl", "Tl", "Tl", "Tl", "Tl", "Tl", "Tl", "Tl", "Tl", "Tl", "Tl", "Tl", "Tl", "Tl", "Tl", "Tl"], "cartesian_positions_angstrom": [[-0.212, 9.742, -17.845], [-3.865, 9.745, -17.908], [-7.49, 10.291, -17.821], [-0.178, 3.653, -17.411], [-11.343, 11.366, -17.06], [-5.26, 12.753, -17.161], [-2.174, 6.909, -17.334], [-8.588, 13.572, -17.182], [1.191, 6.742, -17.147], [-5.833, 7.037, -17.199], [-2.418, 4.35, -15.058], [-9.271, 9.769, -15.086], [-5.739, 9.751, -15.06], [-2.202, 9.568, -14.987], [1.903, 4.358, -14.544], [2.048, 7.282, -14.043], [-7.305, 12.512, -14.01], [-4.44, 6.813, -13.921], [-3.882, 12.374, -13.674], [-10.854, 12.224, -13.656], [-0.79, 6.742, -13.602], [-7.85, 9.903, -12.013], [-7.839, 15.333, -11.979], [-3.929, 9.781, -11.973], [-3.896, 4.337, -11.96], [-0.022, 4.298, -11.919], [-1.96, 2.799, -11.758], [-5.83, 13.92, -11.721], [-5.944, 8.379, -11.688], [-9.86, 14.027, -11.517], [-1.906, 8.53, -11.486], [1.977, 6.961, -9.839], [-5.868, 12.508, -9.826], [-5.908, 6.95, -9.81], [-9.827, 12.477, -9.773], [-7.834, 11.156, -9.896], [-1.945, 6.952, -9.764], [-7.876, 16.692, -9.894], [-3.926, 11.13, -9.876], [-3.931, 5.62, -9.87], [0.03, 5.606, -9.851], [-1.952, 2.737, -7.866], [-5.884, 13.852, -7.858], [-5.9, 8.29, -7.844], [-9.825, 13.851, -7.818], [-1.954, 8.311, -7.81], [-7.858, 15.283, -7.89], [-7.854, 9.739, -7.894], [-3.918, 4.184, -7.884], [-3.93, 9.725, -7.877], [0.011, 4.175, -7.872], [-7.856, 11.161, -5.906], [-5.894, 12.51, -5.896], [-3.926, 5.604, -5.9], [-1.96, 6.944, -5.879], [-3.932, 11.164, -5.903], [-5.896, 6.944, -5.89], [-0.003, 0.035, -5.909], [-9.826, 12.496, -5.88], [0.008, 5.604, -5.898], [1.969, 6.951, -5.902], [-7.861, 9.732, -3.931], [-5.896, 13.854, -3.931], [-3.93, 4.171, -3.931], [-1.965, 8.293, -3.931], [-3.93, 9.732, -3.931], [-5.896, 8.293, -3.931], [-7.861, 15.294, -3.931], [-9.826, 13.854, -3.931], [-0.0, 4.171, -3.931], [-1.965, 2.732, -3.931], [-7.861, 11.171, -1.965], [-5.896, 12.512, -1.965], [-3.93, 5.61, -1.965], [-1.965, 6.951, -1.965], [-3.93, 11.171, -1.965], [-5.896, 6.951, -1.965], [-0.0, 0.049, -1.965], [-9.826, 12.512, -1.965], [-0.0, 5.61, -1.965], [1.965, 6.951, -1.965], [-7.861, 9.732, 0.0], [-5.896, 13.854, 0.0], [-3.93, 4.171, 0.0], [-1.965, 8.293, 0.0], [-3.93, 9.732, 0.0], [-5.896, 8.293, 0.0], [-7.861, 15.294, 0.0], [-9.826, 13.854, 0.0], [-0.0, 4.171, 0.0], [-1.965, 2.732, 0.0], [-7.861, 11.171, 1.965], [-5.896, 12.512, 1.965], [-3.93, 5.61, 1.965], [-1.965, 6.951, 1.965], [-3.93, 11.171, 1.965], [-5.896, 6.951, 1.965], [-0.0, 0.049, 1.965], [-9.826, 12.512, 1.965], [-0.0, 5.61, 1.965], [1.965, 6.951, 1.965], [-7.861, 9.732, 3.931], [-5.896, 13.854, 3.931], [-3.93, 4.171, 3.931], [-1.965, 8.293, 3.931], [-3.93, 9.732, 3.931], [-5.896, 8.293, 3.931], [-7.861, 15.294, 3.931], [-9.826, 13.854, 3.931], [-0.0, 4.171, 3.931], [-1.965, 2.732, 3.931], [-7.863, 11.159, 5.905], [-5.901, 12.505, 5.89], [-3.932, 5.601, 5.905], [-1.966, 6.942, 5.878], [-3.938, 11.159, 5.907], [-5.902, 6.94, 5.89], [-0.011, 0.035, 5.908], [-9.833, 12.494, 5.877], [0.001, 5.602, 5.901], [1.962, 6.951, 5.898], [-0.003, 4.175, 7.879], [-3.942, 9.717, 7.882], [-7.866, 9.73, 7.886], [-7.871, 15.278, 7.887], [-3.929, 4.183, 7.891], [-1.962, 8.306, 7.81], [-9.84, 13.851, 7.813], [-5.897, 13.848, 7.848], [-5.91, 8.28, 7.85], [-1.966, 2.737, 7.861], [0.011, 5.603, 9.864], [-7.897, 16.695, 9.882], [-7.854, 11.149, 9.878], [-3.939, 11.116, 9.885], [-3.95, 5.612, 9.886], [-1.966, 6.948, 9.767], [-9.846, 12.471, 9.764], [-5.885, 12.493, 9.812], [-5.927, 6.942, 9.818], [1.957, 6.961, 9.833], [-1.927, 8.548, 11.47], [-9.892, 14.027, 11.499], [-5.852, 13.921, 11.687], [-5.96, 8.333, 11.731], [-1.979, 2.8, 11.748], [-0.043, 4.299, 11.939], [-7.864, 15.322, 11.958], [-3.914, 4.337, 11.983], [-3.957, 9.767, 11.983], [-7.867, 9.892, 11.983], [-0.883, 6.813, 13.62], [-10.935, 12.22, 13.644], [-3.995, 12.374, 13.661], [-7.49, 12.437, 13.95], [1.952, 7.226, 14.005], [-4.544, 6.742, 14.006], [1.936, 4.317, 14.552], [-2.449, 9.56, 15.064], [-9.5, 9.596, 14.97], [-5.944, 9.718, 15.033], [-2.192, 4.302, 15.088], [-2.644, 12.307, 17.056], [-9.576, 12.535, 17.05], [-5.992, 12.43, 17.3], [-1.115, 1.698, 17.131], [-0.4, 8.162, 17.145], [-7.812, 15.293, 17.519], [-3.272, 6.228, 17.443], [0.264, 4.772, 17.443], [-4.356, 9.375, 17.884], [-7.922, 9.717, 17.853], [-7.622, 13.159, 20.264], [-9.821, 10.493, 20.329], [2.512, 5.579, 20.12], [0.812, 2.712, 20.111], [-2.479, 3.715, 19.857], [-1.848, 9.959, 19.787], [-0.753, 6.536, 20.028], [-4.275, 7.282, 20.556], [-4.054, 12.827, 20.226], [-6.076, 10.081, 20.551], [-6.694, 11.597, 23.247], [-8.946, 8.889, 23.229], [-8.326, 15.286, 23.01], [-9.991, 12.383, 22.99], [-1.742, 2.001, 22.655], [-1.547, 8.038, 22.71], [0.068, 4.897, 22.865], [-3.442, 5.222, 22.974], [-3.304, 10.886, 22.782], [-5.695, 8.148, 23.511]]}, "structure_relaxed_in_r2scan": {"lattice_angstrom": [[3.93, 5.561, 0.0], [-11.791, 11.122, 0.0], [4.438, -1.437, 43.05]], "species": ["Tl", "Tl", "Tl", "Tl", "Tl", "Tl", "Tl", "Tl", "Tl", "Tl", "Tl", "Tl", "Tl", "Tl", "Tl", "As", "Tl", "Tl", "Tl", "Tl", "Tl", "As", "As", "As", "As", "As", "Ga", "Ga", "Ga", "Ga", "Ga", "P", "P", "P", "P", "Ga", "P", "Ga", "Ga", "Ga", "Ga", "Ga", "Ga", "Ga", "Ga", "Ga", "As", "As", "As", "As", "As", "Ga", "P", "Ga", "P", "Ga", "P", "Ga", "P", "Ga", "P", "As", "Ga", "As", "Ga", "As", "Ga", "As", "Ga", "As", "Ga", "Ga", "P", "Ga", "P", "Ga", "P", "Ga", "P", "Ga", "P", "As", "Ga", "As", "Ga", "As", "Ga", "As", "Ga", "As", "Ga", "Ga", "P", "Ga", "P", "Ga", "P", "Ga", "P", "Ga", "P", "As", "Ga", "As", "Ga", "As", "Ga", "As", "Ga", "As", "Ga", "Ga", "P", "Ga", "P", "Ga", "P", "Ga", "P", "Ga", "P", "As", "As", "As", "As", "As", "Ga", "Ga", "Ga", "Ga", "Ga", "Ga", "Ga", "Ga", "Ga", "Ga", "P", "P", "P", "P", "P", "Ga", "Ga", "Ga", "Ga", "Ga", "As", "As", "As", "As", "As", "Tl", "Tl", "Tl", "Tl", "As", "Tl", "Tl", "Tl", "Tl", "Tl", "Tl", "Tl", "Tl", "Tl", "Tl", "Tl", "Tl", "Tl", "Tl", "Tl", "Tl", "Tl", "Tl", "Tl", "Tl", "Tl", "Tl", "Tl", "Tl", "Tl", "Tl", "Tl", "Tl", "Tl", "Tl", "Tl", "Tl", "Tl", "Tl", "Tl", "Tl"], "cartesian_positions_angstrom": [[-0.166, 9.836, -17.836], [-4.024, 9.645, -17.994], [-7.514, 10.194, -17.836], [-0.103, 3.773, -17.411], [-11.395, 11.474, -16.976], [-5.27, 12.573, -17.034], [-2.188, 6.951, -17.281], [-8.49, 13.452, -17.328], [1.12, 6.907, -17.087], [-5.937, 6.96, -17.135], [-2.372, 4.294, -15.084], [-9.257, 9.725, -15.078], [-5.707, 9.682, -15.124], [-2.271, 9.508, -15.168], [2.067, 4.33, -14.58], [2.002, 7.24, -13.991], [-7.295, 12.354, -13.908], [-4.465, 6.684, -13.939], [-3.878, 12.344, -13.673], [-10.857, 12.208, -13.694], [-0.815, 6.71, -13.552], [-7.859, 9.906, -11.986], [-7.833, 15.349, -11.97], [-3.944, 9.788, -12.002], [-3.88, 4.363, -11.935], [-0.018, 4.299, -11.906], [-1.958, 2.81, -11.757], [-5.843, 13.908, -11.734], [-5.965, 8.354, -11.729], [-9.857, 14.006, -11.568], [-1.911, 8.577, -11.496], [1.973, 6.971, -9.834], [-5.871, 12.512, -9.812], [-5.915, 6.959, -9.802], [-9.832, 12.49, -9.772], [-7.843, 11.168, -9.882], [-1.945, 6.98, -9.772], [-7.876, 16.706, -9.892], [-3.928, 11.127, -9.883], [-3.93, 5.651, -9.86], [0.022, 5.613, -9.854], [-1.956, 2.738, -7.865], [-5.884, 13.855, -7.853], [-5.904, 8.293, -7.841], [-9.83, 13.858, -7.827], [-1.95, 8.322, -7.814], [-7.858, 15.291, -7.892], [-7.857, 9.747, -7.886], [-3.913, 4.2, -7.884], [-3.933, 9.73, -7.875], [0.005, 4.186, -7.871], [-7.858, 11.167, -5.904], [-5.894, 12.516, -5.89], [-3.925, 5.611, -5.899], [-1.957, 6.954, -5.88], [-3.934, 11.169, -5.902], [-5.895, 6.949, -5.887], [-0.003, 0.04, -5.91], [-9.826, 12.507, -5.882], [0.007, 5.609, -5.897], [1.969, 6.957, -5.899], [-7.861, 9.732, -3.931], [-5.896, 13.854, -3.931], [-3.93, 4.171, -3.931], [-1.965, 8.293, -3.931], [-3.93, 9.732, -3.931], [-5.896, 8.293, -3.931], [-7.861, 15.294, -3.931], [-9.826, 13.854, -3.931], [0.0, 4.171, -3.931], [-1.965, 2.732, -3.931], [-7.861, 11.171, -1.965], [-5.896, 12.512, -1.965], [-3.93, 5.61, -1.965], [-1.965, 6.951, -1.965], [-3.93, 11.171, -1.965], [-5.896, 6.951, -1.965], [0.0, 0.049, -1.965], [-9.826, 12.512, -1.965], [0.0, 5.61, -1.965], [1.965, 6.951, -1.965], [-7.861, 9.732, 0.0], [-5.896, 13.854, 0.0], [-3.93, 4.171, 0.0], [-1.965, 8.293, 0.0], [-3.93, 9.732, 0.0], [-5.896, 8.293, 0.0], [-7.861, 15.294, 0.0], [-9.826, 13.854, 0.0], [0.0, 4.171, 0.0], [-1.965, 2.732, 0.0], [-7.861, 11.171, 1.965], [-5.896, 12.512, 1.965], [-3.93, 5.61, 1.965], [-1.965, 6.951, 1.965], [-3.93, 11.171, 1.965], [-5.896, 6.951, 1.965], [0.0, 0.049, 1.965], [-9.826, 12.512, 1.965], [0.0, 5.61, 1.965], [1.965, 6.951, 1.965], [-7.861, 9.732, 3.931], [-5.896, 13.854, 3.931], [-3.93, 4.171, 3.931], [-1.965, 8.293, 3.931], [-3.93, 9.732, 3.931], [-5.896, 8.293, 3.931], [-7.861, 15.294, 3.931], [-9.826, 13.854, 3.931], [0.0, 4.171, 3.931], [-1.965, 2.732, 3.931], [-7.858, 11.168, 5.901], [-5.893, 12.515, 5.89], [-3.928, 5.606, 5.903], [-1.96, 6.95, 5.882], [-3.932, 11.167, 5.904], [-5.894, 6.948, 5.886], [-0.003, 0.041, 5.909], [-9.826, 12.506, 5.879], [0.008, 5.608, 5.902], [1.97, 6.96, 5.903], [0.008, 4.187, 7.879], [-3.933, 9.73, 7.881], [-7.852, 9.743, 7.876], [-7.86, 15.29, 7.887], [-3.916, 4.192, 7.889], [-1.954, 8.313, 7.82], [-9.829, 13.854, 7.826], [-5.884, 13.858, 7.85], [-5.9, 8.289, 7.843], [-1.953, 2.738, 7.876], [0.04, 5.607, 9.872], [-7.87, 16.705, 9.887], [-7.837, 11.164, 9.867], [-3.924, 11.141, 9.881], [-3.941, 5.634, 9.872], [-1.946, 6.955, 9.778], [-9.824, 12.485, 9.763], [-5.87, 12.519, 9.81], [-5.909, 6.962, 9.807], [1.982, 6.976, 9.85], [-1.921, 8.594, 11.452], [-9.852, 13.939, 11.61], [-5.841, 13.936, 11.718], [-5.956, 8.321, 11.762], [-1.936, 2.814, 11.786], [0.012, 4.298, 11.927], [-7.845, 15.348, 11.959], [-3.89, 4.34, 11.957], [-3.948, 9.779, 11.991], [-7.841, 9.897, 11.963], [-0.854, 6.7, 13.614], [-10.914, 12.183, 13.744], [-4.1, 12.343, 13.674], [-7.533, 12.339, 13.824], [1.98, 7.28, 14.042], [-4.665, 6.61, 13.96], [2.036, 4.353, 14.551], [-2.719, 9.466, 15.073], [-9.524, 9.594, 15.145], [-6.088, 9.619, 15.115], [-2.381, 4.331, 15.137], [-2.7, 12.323, 16.939], [-9.644, 12.431, 17.071], [-6.042, 12.413, 17.11], [-1.208, 1.603, 17.204], [-0.556, 8.15, 17.07], [-7.886, 15.218, 17.621], [-3.402, 6.202, 17.621], [0.146, 4.736, 17.429], [-4.462, 9.403, 17.963], [-7.914, 9.724, 17.954], [-7.71, 12.96, 20.168], [-9.936, 10.334, 20.4], [2.259, 5.365, 20.141], [0.753, 2.429, 19.943], [-2.519, 3.569, 19.741], [-1.813, 9.982, 19.544], [-0.93, 6.465, 19.963], [-4.36, 7.235, 20.681], [-4.373, 12.625, 20.045], [-6.372, 9.763, 20.728], [-6.39, 11.679, 23.171], [-8.89, 9.041, 23.367], [-8.229, 15.472, 22.966], [-9.689, 12.501, 22.868], [-1.437, 2.118, 22.556], [-1.324, 8.3, 22.429], [0.223, 5.181, 22.88], [-3.081, 5.308, 22.893], [-3.21, 10.906, 22.517], [-5.679, 8.09, 23.651]]}}], "notes_on_the_results": {"notes": ["the search could add or remove atoms at the chemical potentials given, as if from a reservoir, and the interface energy includes what that gained; had the two crystals been their only source, with pure elements left over or the alloy's proportions shifted, the same cells would give 0.75 J/m², or less if those elements reacted in turn", "in cells 1, 2 and 3 the thin contact has sheared, changed its structure or lost its order, as most atoms in its middle have left its crystal's sites, and the interface energy includes what that gained"]}, "run_times": ["structure search with the learned potential PET-MAD, 3 runs (68 to 192 atoms): 344 to 1,016 s each on 16 vCPUs (AMD EPYC).", "r²SCAN relaxation of a contact's cell in our DFT code (68 atoms): 41 s on 16 vCPUs (AMD EPYC).", "r²SCAN single point of a contact's cell in our DFT code (68 atoms): 31 s on 16 vCPUs (AMD EPYC).", "r²SCAN single point of the bulk semiconductor in our DFT code (4 atoms): 4 s on 16 vCPUs (AMD EPYC).", "r²SCAN single points of the bulk references in our DFT code, 5 runs (2 to 4 atoms): 4 to 11 s each on 8 vCPUs (AMD EPYC, Intel Xeon).", "r²SCAN relaxation of a contact's cell in our DFT code, 2 runs (185 to 192 atoms): 174 to 401 s each on 32 vCPUs (AMD EPYC, Intel Xeon).", "r²SCAN single point of a contact's cell in our DFT code, 2 runs (185 to 192 atoms): 109 to 137 s each on 32 vCPUs (AMD EPYC, Intel Xeon)."]}